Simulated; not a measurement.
{"formula": "Ce2Si2O7", "space_group": "P2_1/c", "property": "refractive index and optical absorption", "method": {"name": "r²SCAN+U by independent particles, moved to HSE06's gap, without excitons, local fields, phonons or spin–orbit coupling", "program": "dft", "known_error": "We have no test on magnets, and in our tests on 54 other crystals with direct gaps over 1.2 eV, it missed the refractive index measured below the gap by 3% on average."}, "notes": ["Spin–orbit coupling, which is left out, splits a partly filled f shell, and may change the gap and this spectrum markedly.", "The onsets share the error of HSE06's gap. We have no test on such magnets, and in our tests on 44 magnetic insulators of 3d metals HSE06 missed the measured gap by 0.7 eV on average.", "Coordinates of k are in the reciprocal axes of the conventional cell.", "The remaining notes are on the crystal's structure and ground state.", "A real form can lie above another if it is made at high pressure or temperature. DFT can also misrank two forms, as r²SCAN puts rutile above anatase, and hcp Co above bcc.", "In our tests on UO₂, CeO₂ and CeF₃, the gap in r²SCAN+U was about 1 to 3 eV too narrow (against the measured gaps in Chen and Kaltsoyannis, J. Phys. Chem. C 126, 11426, 2022; Lukens et al., Chemical Science, 2023; and Itoh et al., Journal of Luminescence, 2009).", "r²SCAN+U can choose the wrong magnetic order, or give one to a crystal that really has none."], "caution": "Some of these results are doubtful; see the notes after them.", "values": {"refractive_index_at_long_wavelengths": 1.7, "electronic_permittivity": 2.9, "refractive_index_at_589_nm": 1.72, "birefringence_at_long_wavelengths": 0.007, "birefringence_at_589_nm": 0.007, "abbe_number": 70, "onset_of_direct_absorption_at_1_per_μm_eV": 4.72, "onset_above_band_gap_eV": 0.36, "onset_of_direct_absorption_at_10_per_μm_eV": 8.07, "direct_absorption_at_589_nm_per_μm": 0, "efficiency_of_an_ideal_solar_cell_0.5_μm_thick_by_direct_absorption_percent": 0.0}, "measured": ["Measured on Ce2Si2O7 (phase not stated): refractive index 1.77 (at 589 nm)."], "structure": {"cell": {"a": 5.443, "b": 8.719, "c": 14.157, "beta": 112.32}, "sites": [["Ce", "4e", 0.014, 0.1933, 0.2671], ["Ce", "4e", 0.3319, 0.1073, 0.5895], ["Si", "4e", 0.2532, 0.747, 0.0258], ["Si", "4e", 0.4485, 0.5049, 0.6796], ["O", "4e", 0.0847, 0.6451, 0.079], ["O", "4e", 0.0694, 0.7416, 0.9058], ["O", "4e", 0.2665, 0.0861, 0.7591], ["O", "4e", 0.2691, 0.5269, 0.7488], ["O", "4e", 0.2968, 0.5776, 0.5667], ["O", "4e", 0.4667, 0.156, 0.4465], ["O", "4e", 0.4766, 0.6725, 0.327]], "relaxed_in": "r²SCAN+U (U = 1 eV on Ce)", "starting_structure": "a measured one from the Crystallography Open Database"}, "ground_state": {"method": "r²SCAN+U", "program": "dft", "energy_above_hull_meV_per_atom": 6, "magnetic_order": "ferromagnetic", "kind_of_order_is_decided_in_this_method": false}, "notes_on_the_results": {"notes": ["Every transition is moved up by 2.62 eV, which makes the least direct gap 4.38 eV, as in HSE06. That is also its band gap, to within 0.02 eV.", "The transition across r²SCAN+U's least direct gap, at the zone-boundary point k = (0.5, 0, 0), is forbidden or nearly so: its Kane energy 2|p|²/m is under 0.01 eV. No transition at that point up to 3.0 eV higher has a mean Kane energy of 1 eV.", "Direct absorption that is under 1 per μm, but can still matter in a thick piece, begins at the least direct gap of 4.38 eV.", "Some polarisation reaches 1 per μm at 4.46 eV, and each has done so by 4.93 eV. But they don't all reach it at once until 6.09 eV.", "The shift exceeds the gap that it corrects, so the strength of the absorption near the edge is uncertain. Where that absorption is strong, the index is uncertain too, even at long wavelengths. In a magnet one shift for all transitions is crude, and those within an ion's own shell, which colour many such crystals, are missing. r²SCAN+U misplaces the f levels of Ce, so the transitions from or to them are unreliable.", "The remaining notes are on the crystal's structure and ground state.", "The crystal lies 6 meV per atom above another structure of this formula, in space group P4_1.", "The magnetic order is undecided, since the lowest states are too close to rank with confidence."]}, "run_times": {"this_property": ["HSE06 single point with band energies (44 atoms, 18 k-points, bands at 8 k-points, spin-polarised): 52 min on 32 vCPUs (AMD EPYC).", "r²SCAN+U single point with independent-particle optics, 2 runs (44 atoms, 60 k-points, spin-polarised): 5.7 min (1 k-point for the optics, 159 empty bands) and 29 min (228 empty bands, k·p interpolation between the k-points) on 16 vCPUs (AMD EPYC).", "Together these used 37 vCPU-hours."]}}